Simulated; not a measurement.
{"formula": "NiAlTe", "space_group": "R3m", "property": "electric field gradients and quadrupole couplings", "method": {"name": "r²SCAN+rVV10", "program": "our DFT code", "known_error": "In our tests on 74 crystals, 83 quadrupole couplings of various elements lay typically 10% from the measured ones, and within 25% four times in five, though small ones can be far off."}, "notes": ["The gradients are for atoms at rest. Vzz is the tensor's principal value of largest size. A coupling is the size of eQVzz/h, for the isotope's tabulated quadrupole moment Q (Stone, IAEA, INDC(NDS)-0833, 2021). A site's number counts its element's sites in the structure's order.", "Spin–orbit coupling is left out, which can move the gradients at and beside Te. In our tests it moved some heavy elements' by next to nothing, and Bi's in Bi₂Se₃ by over half."], "caution": "Some of these results are doubtful; see the notes after them.", "structure": {"cell": {"a": 4.032, "c": 25.077}, "sites": [["Ni", "3a", 0, 0, 0], ["Ni", "3a", 0, 0, 0.386], ["Al", "3a", 0, 0, 0.0956], ["Al", "3a", 0, 0, 0.6908], ["Te", "3a", 0, 0, 0.2826], ["Te", "3a", 0, 0, 0.4881]], "relaxed_in": "r²SCAN+rVV10", "starting_structure": "a calculated one from the Alexandria database"}, "values": {"sites": {"Ni1": {"Vzz_1e21_V_per_m2": 2.25, "asymmetry": 0.0, "isotope": "61Ni", "quadrupole_coupling_size_MHz": 8.83, "highest_NQR_line_MHz": 4.42}, "Ni2": {"Vzz_1e21_V_per_m2": -0.18, "asymmetry": 0.0, "isotope": "61Ni", "quadrupole_coupling_size_MHz": 0.714, "highest_NQR_line_MHz": 0.357}, "Al1": {"Vzz_1e21_V_per_m2": -1.45, "asymmetry": 0.0, "Vzz_axis": "along c (towards a neighbouring Ni)", "isotope": "27Al", "quadrupole_coupling_size_MHz": 5.15, "highest_NQR_line_MHz": 1.54}, "Al2": {"Vzz_1e21_V_per_m2": 4.32, "asymmetry": 0.0, "Vzz_axis": "along c", "isotope": "27Al", "quadrupole_coupling_size_MHz": 15.3, "highest_NQR_line_MHz": 4.59}, "Te1": {"Vzz_1e21_V_per_m2": 15.2, "asymmetry": 0.0}, "Te2": {"Vzz_1e21_V_per_m2": 20.6, "asymmetry": 0.0}}}, "ground_state": {"method": "r²SCAN+rVV10", "program": "our DFT code", "energy_above_hull_meV_per_atom": 22, "magnetic_order": "none"}, "notes_on_the_results": {"notes": ["By Löwdin's projections, Al1's p orbital along the axis of Vzz holds 0.80 electrons, and the two across it 0.69 each on average; Al2's p orbital along the axis of Vzz holds 0.63 electrons, and the two across it 0.85 each on average. These counts move charge from anions to cations, so they compare only between sites with like neighbours, and to about 0.03 electron. In our tests such counts followed large changes of a gradient, but not always those of about 10%.", "The gradient at Ni1 and Ni2 is less sure than the known error says. In our repeats of gradients over 0.3 × 10²¹ V/m² that passed our other checks, our DFT code's and VASP's sizes differed by over a quarter at 17 of 48 sites of Ni and 12 of 44 of Ir, against 4% of all others.", "At Ni1, Ni2, Te1 and Te2, a coarser mesh of k-points may change the gradient by up to a quarter, or by 0.04 × 10²¹ V/m² where it is small."]}, "run_times": {"this_property": ["Our DFT code, r²SCAN+rVV10 single point with electric field gradients, 2 runs (6 atoms): 14 s (2,000 k-points) and 19 s (3,200 k-points) on 16 vCPUs (AMD EPYC).", "Our DFT code, r²SCAN+rVV10 single point (6 atoms, 800 k-points): 31 s on 4 vCPUs (AMD EPYC).", "Together these used 11 vCPU-minutes."]}}